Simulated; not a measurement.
{"formula": "Tl2CuNiF6", "space_group": "P4/mmm", "property": "magnetic ground state among collinear orders", "method": {"name": "r²SCAN+U (U = 3 eV on Cu and 2.4 eV on Ni)", "program": "dft", "known_error": "On oxides and halides with a U in our tests, it told rightly whether a magnet has a net moment or is an antiferromagnet in 158 of 184, missed measured ordered moments by 0.3 μB on average, and gave an order to 10 of 11 that really have none. Its competing phases and elements may have used any of our builds. Put on one zero, their energies agreed within 0.13 meV per atom in nine of ten, but about one magnetic run in fifty ended in another state."}, "notes": ["The moments are spins alone, and a site's is that within a sphere whose radius is about 0.4 of its atom's shortest bond.", "The values with spin–orbit coupling rest on a further run, with no atom moved and the spins started along c. All the others leave it out.", "In our tests on five chlorides and bromides, the gap in r²SCAN with a U was up to 1.5 eV too narrow. We have tested no fluoride, whose gap may be several eV too narrow.", "Where Cu is beyond divalent, the gap and the moments can be false: r²SCAN with a U gave both to LaCuO₃, whose films are paramagnetic metals (Wang et al., arXiv:2504.07369, 2025)."], "caution": "Some of these results are doubtful; see the notes after them.", "structure": {"cell": {"a": 4.009, "c": 8.578}, "sites": [["Tl", "2g", 0, 0, 0.2574], ["Cu", "1c", 0.5, 0.5, 0], ["Ni", "1d", 0.5, 0.5, 0.5], ["F", "2e", 0, 0.5, 0.5], ["F", "2f", 0, 0.5, 0], ["F", "2h", 0.5, 0.5, 0.2615]], "relaxed_in": "r²SCAN+U (U = 3 eV on Cu and 2.4 eV on Ni)", "starting_structure": "a calculated one, made by putting other elements into a structure from the Materials Project or the Crystallography Open Database and relaxing it with the learned potential PET-OMat"}, "values": {"magnetic_order": "antiferromagnetic", "kind_of_order_is_decided_in_this_method": true, "net_moment_μB_per_formula_unit": 0.0, "site_moments_μB": {"Cu": [0.81, -0.81], "Ni": [1.74, -1.74]}, "with_spin_orbit": {"sizes_of_spin_moments_μB": {"Cu": 0.81, "Ni": 1.74}}, "without_it_on_the_same_k_points": {"sizes_of_spin_moments_μB": {"Cu": 0.81, "Ni": 1.74}}, "list_of_orders": [{"order": "the ground state's order (spins opposed in all of the Cu–Cu pairs at 4.02 Å, all of the Ni–Ni pairs at 4.02 Å and none of the Cu–Ni pairs at 4.28 Å)", "energy_meV_per_magnetic_atom": -47}, {"order": "spins opposed in all of the Cu–Cu pairs at 4.02 Å, all of the Ni–Ni pairs at 4.02 Å and half of the Cu–Ni pairs at 4.28 Å", "energy_meV_per_magnetic_atom": -46}, {"order": "spins opposed in all of the Cu–Cu pairs at 4.02 Å, all of the Ni–Ni pairs at 4.02 Å and all of the Cu–Ni pairs at 4.28 Å", "energy_meV_per_magnetic_atom": -44}, {"order": "Cu opposed to Ni (spins opposed in none of the Cu–Cu pairs at 4.02 Å, none of the Ni–Ni pairs at 4.02 Å and all of the Cu–Ni pairs at 4.28 Å)", "energy_meV_per_magnetic_atom": -0.8}, {"order": "parallel spins", "energy_meV_per_magnetic_atom": 0}]}, "ground_state": {"method": "r²SCAN+U", "program": "dft", "energy_above_hull_meV_per_atom": 22}, "notes_on_the_results": {"notes": ["By their coarse meshes of k-points, the list's energies can be several meV off.", "Spins are opposed in all of the Cu–Cu pairs at 4.01 Å and in all of the Ni–Ni pairs at 4.01 Å. The spins form alternating (110) layers, 2.8 Å apart. The pairs that F bridges at over 140° are Cu–F–Cu at 4.01 Å (180°), all opposed; Ni–F–Ni at 4.01 Å (180°), all opposed; and Cu–F–Ni at 4.29 Å (180°), all parallel.", "This is the lowest state found from 11 collinear starts. The list's distances and energies, per Cu or Ni atom, are from rougher runs with fewer k-points, on the structure relaxed from parallel spins. With the two compared states relaxed and with the full k-points, this state lies 48 meV per Cu or Ni atom below parallel spins. The list leaves out further states, from −26 up.", "The electrons with a U may settle in several states, and this is the lowest that a search found in this cell."]}}